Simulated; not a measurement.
{"formula": "AlN", "space_group": "P6_3mc", "property": "a calculation that gave no result", "of": {"calculation": "a search for hops in a learned potential", "settings": {"ion": "Al", "by": "interstitial"}}, "method": {"name": "a search for hops in a learned potential, for the crystal as relaxed in r²SCAN", "program": "UPET 0.3.1, and the DFT code"}, "notes": ["The remaining notes are on the crystal's structure and ground state.", "The gap in r²SCAN is typically 20 to 30% too narrow, by our tests."], "caution": "The crystal's structure or ground state is in some doubt; see the notes after the results.", "structure": {"cell": {"a": 3.107, "c": 4.978}, "sites": [["Al", "2b", "1/3", "2/3", 0], ["N", "2b", "1/3", "2/3", 0.3816]], "relaxed_in": "r²SCAN", "starting_structure": "a measured one from the Crystallography Open Database"}, "ground_state": {"method": "r²SCAN", "program": "dft", "energy_above_hull_meV_per_atom": 0, "magnetic_order": "none"}, "notes_on_the_results": {"notes": ["No barrier is given for interstitial Al, since the search in the learned potential failed to reach the saddle of a hop that may decide the barrier, and a second search, in PET-OMat, gave no sound path either. So DFT had no sound path to calculate. The search ran in the learned potential PET-MAD, in a supercell of 72 atoms that repeats every 9.3 Å, with the crystal's lattice held. The interstitial and its saddles were then relaxed again in a cell of 216 atoms (13.6 Å), whose energies are given. The potential has no notion of charge. The interstitial can rest in several forms. Form A is a pair of Al atoms 2.44 Å apart that share one Al site. Form B, which is 0.06 eV higher, is at (0.00, 0.00, 0.20), with 3 N at 1.90 Å, 3 more N at 2.29 Å and 6 Al at 2.32 to 2.52 Å. Energies are counted from the interstitial's lowest form. The interstitial's lowest hops are one from form A to form B, of 0.91 Å, with its saddle at 0.11 eV; one from form A to form A, in which 3 atoms move together, by 1.91, 1.76 and 0.91 Å, at 1.56 eV in the smaller cell; one from form A to form B, in which 3 atoms move together, by 2.17, 2.05 and 0.91 Å, at 1.57 eV (2.09 in the smaller cell); one from form A to form A, in which 4 atoms move together, by 2.17, 2.17, 0.91 and 0.91 Å, at 1.57 eV (2.09 in the smaller cell); one from form A to form A, in which 3 atoms move together, by 2.62, 1.76 and 0.91 Å, at 1.57 eV (2.09 in the smaller cell). A saddle that is given only for the smaller cell couldn't be followed into the larger. Of 40 candidate hops, 26 were followed to a saddle, and 15 of those proved to be several hops in a row. As the potential relaxes them, without DFT, the hops that it followed to a saddle cross the crystal along c at 1.56 eV, which is at best an upper limit. That figure doesn't count as a value. Halfway along, and roughly relaxed by the potential in the smaller cell, one hop whose saddle wasn't reached lies at 1.30 eV. The search broke down there, so that is no result. Every barrier, place, length and energy here, but the perfect crystal's, comes from structures that the learned potential relaxed and DFT didn't. Fixed settings of the search for hops, unless a run says otherwise: BFGS relaxes the defect's forms to 0.015 eV/Å or for 150 steps, whichever comes first. A band starts with 5 to 9 images between its ends, and has springs of 1 eV/Å² and the improved tangent. FIRE moves it to 0.3 eV/Å or for 25 steps, and then, with its top image climbing and looser limits for the others, to 0.04 eV/Å or for 80 steps. A band that passes a resting place is split there. A top image that hasn't settled is then moved on its own, by BFGS. A hop is given up if its ends relax to other places, if over 0.12 eV/Å is left on its top image, or if an atom jumps over 2.2 Å between images. In a larger cell BFGS relaxes each form and saddle to 0.01 eV/Å or for 110 steps, with a saddle kept from moving along its band. Any band still running 120 minutes into the search is stopped, and so is any relaxation at 180 minutes. Within one search, any second potential only recalculates the energies, with no atom moved, and its figures aren't given here.", "The remaining notes are on the crystal's structure and ground state.", "Only estimates put some other structures of this formula higher, so one may still be lower. They rest partly on a stored DFT result in the DFT code's r²SCAN, and partly on structures that a learned potential relaxed, and DFT didn't."]}, "run_times": {"this_calculation": ["The learned potential PET-MAD, relaxations and nudged elastic bands for an interstitial's hops (73 atoms, at least 26 paths, minima and saddles relaxed again with 217 atoms): 48 min on 16 vCPUs (AMD EPYC).", "The learned potential PET-OMat, relaxations and nudged elastic bands for an interstitial's hops (73 atoms, at least 12 paths, minima and saddles relaxed again with 217 atoms): 39 min on 16 vCPUs (AMD EPYC).", "Together these used 23 vCPU-hours."]}}